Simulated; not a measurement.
{"formula": "RbSbF6", "space_group": "R-3", "property": "Bader charges", "method": {"name": "r²SCAN, with Bader's analysis of the density", "program": "our DFT code", "known_error": "In our tests on over 100 crystals, our DFT code's and VASP's mean charges of an element differed by 0.01 e in the median, and by about 0.3 e at most, in perchlorates, where our DFT code's match a calculation with all the electrons."}, "notes": ["A Bader charge is not an oxidation state: in a salt it's usually smaller, and in an alloy it also counts how the atoms share the space.", "Our own script averages the atoms' charges, and gives any maximum of the density on a bond between two like atoms of a non-metal or metalloid to those atoms.", "The values leave out spin–orbit coupling.", "The remaining notes are on the crystal's structure and ground state.", "The gap of a halide in r²SCAN is typically 25 to 35% too narrow, by our tests."], "values": {"mean_charges_e": {"Rb": 0.94, "Sb": 3.4, "F": -0.72}, "mean_basin_volumes_Å3": {"Rb": 25.6, "Sb": 8.1, "F": 15.9}}, "structure": {"cell": {"a": 7.616, "c": 7.703}, "sites": [["Rb", "3a", 0, 0, 0], ["Sb", "3b", 0, 0, 0.5], ["F", "18f", 0.0585, 0.2236, 0.6454]], "relaxed_in": "r²SCAN", "starting_structure": "a calculated one from the Materials Project"}, "ground_state": {"method": "r²SCAN", "program": "our DFT code", "energy_above_hull_meV_per_atom": 0, "magnetic_order": "none"}, "run_times": {"this_property": ["Our DFT code, r²SCAN single point with Bader charges (8 atoms, 320 k-points): 8 s on 4 vCPUs (AMD EPYC)."]}}